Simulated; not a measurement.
{"formula": "K6Na3GaP4", "space_group": "P6_3/mmc", "property": "spin–orbit splittings at the band edges", "method": {"name": "r²SCAN with spin–orbit coupling", "program": "dft", "known_error": "In our tests on 11 semiconductors with no atom heavier than tellurium, r²SCAN's split-off energies were typically 5% under the measured ones (in Carrier and Wei, arXiv:cond-mat/0403409), while its gaps are usually too narrow, and its spin splittings have had only one test against measurement (Sakano et al., arXiv:1205.3005)."}, "notes": ["The bands, and so the gap, were made self-consistent with spin–orbit coupling, with no atom moved.", "The crystal has an inversion, which with time reversal keeps every level twofold, so no band's spins are split.", "The remaining notes are on the crystal's structure and ground state.", "The gap in r²SCAN+rVV10 is typically 20 to 30% too narrow, by our tests."], "values": {"r²SCAN_gap_without_the_coupling_eV": 1.48, "r²SCAN_gap_with_the_coupling_eV": 1.48, "valence_top_at": "K", "conduction_bottom_at": "Γ", "valence_spin_splitting_meV": 0, "valence_spin_splitting_coefficient_α_eV_Å": 0, "conduction_spin_splitting_meV": 0, "conduction_spin_splitting_coefficient_α_eV_Å": 0}, "structure": {"cell": {"a": 9.316, "c": 9.767}, "sites": [["K", "12k", 0.2081, 0.4162, 0.545], ["Na", "6h", 0.1183, 0.2366, 0.25], ["Ga", "2c", "1/3", "2/3", 0.25], ["P", "2a", 0, 0, 0], ["P", "6h", 0.477, 0.954, 0.25]], "relaxed_in": "r²SCAN+rVV10", "starting_structure": "a guess, made by putting other elements into another crystal's structure, and relaxing or resizing it with learned potentials"}, "ground_state": {"method": "r²SCAN+rVV10", "program": "dft", "energy_above_hull_meV_per_atom": 0, "magnetic_order": "none"}, "notes_on_the_results": {"notes": ["Without the coupling, neither edge is a threefold level that lies clear of the other bands, so no split-off energy is given."]}, "run_times": {"this_property": ["r²SCAN single point, 2 runs (28 atoms): 22 s (3×3×3 k-mesh) and 43 s (4×4×4 k-mesh) on 4 vCPUs (Intel Xeon).", "r²SCAN single point with band energies, 2 runs (28 atoms, 3×3×3 k-mesh): 10 s (bands at 12 k-points) and 23 s (bands at 40 k-points) on 16 vCPUs (Intel Xeon).", "r²SCAN+SOC single point with band energies (28 atoms, 3×3×3 k-mesh, with a search for the band edges over many further k-points): 35 s on 16 vCPUs (Intel Xeon).", "Together these used 22 vCPU-minutes."]}}